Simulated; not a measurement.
{"formula": "Ba2YFeO6", "space_group": "Fm-3m", "property": "electronic permittivity and Born charges", "method": {"name": "HSE06 perturbation theory, with the ions held, on the structure from r²SCAN+U (U = 2.5 eV on Fe), in its magnetic order and averaged over that order's domains", "program": "dft", "known_error": "In our tests of HSE06 on 15 magnetic insulators, beside four in which it gave no value or didn't finish, the electronic permittivity was typically 6% from the measured one, and no crystal's mean error was much over 10%, except in two compounds of Eu, whose values were 20 and 51% too high."}, "notes": ["The indices and the reflectance, at normal incidence, hold well below the gap and above the vibrations, and the polarisability is by Clausius and Mossotti's relation.", "Tensors have x along a and y in the plane of a and b, and a Born tensor is that of the atom at its site's listed position, with a row for each direction of the field.", "The structure's stability wasn't tested in HSE06.", "The remaining notes are on the crystal's structure and ground state.", "In our tests on oxides, the gap in r²SCAN with a U missed measured ones by 0.5 eV on average, and was about as often too wide as too narrow.", "r²SCAN+U can choose the wrong magnetic order, or give one to a crystal that really has none."], "caution": "Some of these results are doubtful; see the notes after them.", "structure": {"cell": {"a": 8.201}, "sites": [["Ba", "8c", 0.25, 0.25, 0.25], ["Y", "4a", 0, 0, 0], ["Fe", "4b", 0.5, 0.5, 0.5], ["O", "24e", 0.2708, 0, 0]], "relaxed_in": "r²SCAN+U (U = 2.5 eV on Fe)", "starting_structure": "a calculated one from the Alexandria database"}, "values": {"electronic_permittivity": 5.84, "refractive_index": 2.42, "principal_refractive_indices": [2.417, 2.417, 2.417], "birefringence": 0.0, "reflectance_below_the_gap": 0.172, "electronic_polarisability_Å3_per_formula_unit": 20.3, "electronic_permittivity_tensor": [[5.84, 0, 0], [0, 5.84, 0], [0, 0, 5.84]], "born_charges_e": [{"site": "Ba", "mean": 2.72}, {"site": "Y", "mean": 5.9}, {"site": "Fe", "mean": 4.66}, {"site": "O", "mean": -2.67, "tensor": [[-4.81, 0, 0], [0, -1.59, 0], [0, 0, -1.59]]}]}, "ground_state": {"method": "r²SCAN+U", "program": "dft", "energy_above_hull_meV_per_atom": 13, "magnetic_order": "antiferromagnetic"}, "notes_on_the_results": {"notes": ["Where the gap without exact exchange is narrow or closed, as it is here, HSE06's electronic permittivity can be far off.", "The remaining notes are on the crystal's structure and ground state.", "In rougher runs, whose k-points may differ, another magnetic order lies only 0.7 meV per Fe above the one that is given, and has a gap in r²SCAN+U that is about 0.5 eV wider."]}, "run_times": {"this_property": ["HSE06 single point (20 atoms, 36 k-points, spin-polarised): 61 s on 16 vCPUs (Intel Xeon).", "HSE06 DFPT permittivity and Born charges with their ground state (20 atoms, 36 k-points, further k-points of its own for the field's response, spin-polarised): 15 min on 32 vCPUs (Intel Xeon).", "Together these used 8.2 vCPU-hours."]}}